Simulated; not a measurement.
{"material": "amorphous Si₆₄B₃₆ oxide", "nominal_atomic_percent": {"B": 12.77, "O": 64.54, "Si": 22.7}, "how_its_cells_were_made": "The learned potential PET-MAD-S 1.6 cooled 6 melts of about 100 atoms (starting temperature 4200 to 4500 K) at 120 K/ps, with its pressure corrected to DFT's, to 45% of their starting temperature, and then to 300 K in a few ps. VASP, in r²SCAN+rVV10 without spin, then relaxed each glass's atoms and volume at 0 K. Springs kept the hot anions from pairing. So fast a quench leaves more disorder than a real glass has, and the composition may really crystallise or unmix.", "caution": "Some of these results are doubtful; see the notes after them.", "cells": 6, "density": {"method": "The volume that VASP's r²SCAN+rVV10 gave after the learned potential's quench.", "known_error": "It was 4% from the measured density (root mean square) in 45 oxide glasses and dense films.", "g_per_cm3": 2.08}, "thermal_conductivity": {"method": "Calculated by the harmonic theory of Allen and Feldman, in r²SCAN+rVV10 without spin, by our plane-wave PAW DFT code. That relaxed each cell's atoms again at its volume, to 0.003 eV/Å, and found its force constants by perturbation theory, at 500 eV and Γ. They were interpolated to 4×4×4 wavevectors, with the long-ranged forces of the Born charges. A mode's diffusivity sums its couplings to the others by the heat flux, and we gave that sum's delta function a Gaussian's standard deviation of 1.6 to 1.8 meV, which is four spacings of the lower half of the modes. The modes have Bose–Einstein statistics, and the structure is frozen at every temperature. Anharmonicity, the long free paths of sound waves, any electrons' heat and a film's interfaces are left out.", "known_error": "It usually reads low, and it failed its check on films. For about 55 bulk oxide glasses at room temperature, it gave a median 0.8 of the measured value, and 0.65 to 1.1 for eight in ten. About a quarter of those were measured as diffusivities, which we multiplied by our own heat capacities. For 19 oxide and nitride films the median was 0.8 too, but that range was 0.5 to 1.6, and it predicted the changes between one laboratory's films no better than assuming none. In–Zn and In–Ga–Zn oxides read 0.45 to 0.75, and no oxide of Hf or Zr could be checked. Other temperatures are nearly unchecked, and the cold values can be much lower still, as Si₃N₄'s was at 100 K.", "numerical_tests": "In tests on three to fourteen oxide cells each, other k-points, a higher cutoff or HSE06 moved the value at 300 K by under 2%. Twice the atoms moved Al₂O₃'s by 2%, and SiO₂'s by −1 ± 8%. VASP's force constants, with our own sum, agreed within 3% in two cells.", "cautions": ["Some of these results are doubtful; see the notes after them."], "at_300_k_w_per_m_k": 0.767, "its_standard_error_over_the_cells": 0.03, "by_cell_at_300_k_w_per_m_k": {"1": 0.755, "2": 0.801, "3": 0.702, "4": 0.683, "5": 0.814, "6": 0.85}, "thermal_diffusivity_at_300_k_mm2_per_s": 0.475, "by_temperature_w_per_m_k": {"100 K": 0.387, "150 K": 0.528, "200 K": 0.631, "250 K": 0.708, "300 K": 0.767, "400 K": 0.853, "500 K": 0.91, "600 K": 0.948}, "notes_on_the_results": {"cautions": ["In cell 5, some interpolated modes away from Γ are imaginary, and are left out."]}}, "minimum_thermal_conductivity": {"method": "Cahill and Pohl's formula, for comparison, with the speeds of sound from Voigt's averages of VASP's r²SCAN+rVV10 elastic constants. For those a learned potential proposed how the ions follow a strain.", "known_error": "For about 75 oxides and nitrides, the value at 300 K was a median 1.0 times the measured one, and 0.7 to 1.6 for eight in ten. Such cells' Young's moduli average about a fifth under the measured ones, so the speeds are probably a tenth low.", "longitudinal_and_transverse_speeds_km_per_s": [5.01, 2.92], "at_300_k_w_per_m_k": 0.92, "at_high_temperature_w_per_m_k": 1.0}, "thermodynamics": {"method": "Our harmonic sums over the same r²SCAN+rVV10 modes of our DFT code, at constant volume.", "known_error": "They weren't checked against measurements. They leave out anharmonicity, expansion, the glass transition and the configurational entropy.", "heat_capacity_j_per_g_k": {"100 K": 0.287, "150 K": 0.436, "200 K": 0.565, "250 K": 0.677, "300 K": 0.774, "400 K": 0.928, "500 K": 1.04, "600 K": 1.12}, "vibrational_entropy_at_300_k_j_per_k_and_mole_of_atoms": 14.0, "zero_point_energy_mev_per_atom": 113.0}, "vibrations": {"method": "Our sums over the same harmonic r²SCAN+rVV10 modes and Allen–Feldman diffusivities of our DFT code, with the cells pooled. A participation ratio is 1 where all atoms share a mode's energy equally.", "known_error": "They weren't checked against measurements. In four cells of various glasses, VASP's wavenumbers agreed within about 5 cm⁻¹ (root mean square). So small a cell describes the lowest band poorly, and overstates a localised mode's participation ratio.", "columns": ["per cent of the modes", "their mean diffusivity in mm²/s", "per cent of the conductivity at 300 K", "their mean participation ratio at Γ", "per cent of the infrared intensity at Γ, by the Born charges of every cell"], "by_wavenumber_per_cm": {"0 to 100": [7.6, 0.782, 22.0, 0.43, 0.0], "100 to 200": [10.5, 0.66, 24.7, 0.45, 0.1], "200 to 300": [9.9, 0.537, 17.7, 0.44, 0.4], "300 to 400": [11.1, 0.432, 14.4, 0.46, 2.2], "400 to 500": [10.3, 0.32, 8.6, 0.42, 6.7], "500 to 600": [5.7, 0.277, 3.4, 0.37, 3.3], "600 to 700": [7.1, 0.287, 3.6, 0.24, 3.0], "700 to 800": [5.7, 0.328, 2.6, 0.31, 2.9], "800 to 900": [5.2, 0.154, 0.9, 0.22, 3.5], "900 to 1000": [4.7, 0.087, 0.4, 0.15, 8.0], "1000 to 1100": [6.4, 0.147, 0.6, 0.16, 24.2], "1100 to 1200": [6.1, 0.204, 0.6, 0.17, 14.3], "1200 to 1300": [2.3, 0.125, 0.1, 0.09, 7.3], "1300 to 1400": [4.0, 0.273, 0.3, 0.11, 16.7], "1400 to 1500": [3.0, 0.263, 0.1, 0.11, 7.0], "1500 to 1600": [0.2, 0.081, 0.0, 0.04, 0.0], "2000 to 2100": [0.2, 0.008, 0.0, 0.02, 0.5]}}, "dielectric_response": {"method": "Perturbation theory in r²SCAN+rVV10 by our DFT code, on a shifted 2×2×2 mesh, with the ions' part from the harmonic modes at Γ. One soft mode can dominate that part in a cell, so these are medians over every cell.", "known_error": "These weren't themselves checked against measurements. In 356 oxide cells both constants were a median 2% above those of a method in VASP, whose static constant erred by about 25% against measured oxides. That one was 1.6 to 1.8 times too high for five of nine films with much La or Zr, and only 0.4 to 0.6 of the four highest measured constants, those of Nb₂O₅, SrTa₂O₆, LaLuO₃ and a bismuth borate.", "electronic_dielectric_constant": 2.11, "static_dielectric_constant": 3.59, "mean_born_charges_e": {"B": 2.23, "O": -1.56, "Si": 3.2}}, "notes_on_the_results": {"caution": ["In these cells, as last relaxed in r²SCAN+rVV10 by our DFT code, boron has only two neighbours within 2 Å at 3 of 76 sites. The learned potential's fast quench often leaves such atoms, which a real glass needn't have. In r²SCAN+rVV10, cells with them typically have a harmonic mode at 1,800 to 2,100 cm⁻¹, which cells without them lack."]}, "run_times": ["r²SCAN+rVV10 relaxation, perturbation theory with a field and Allen–Feldman sums in our DFT code, 6 runs (96 to 104 atoms): 292 to 471 s each on 16 vCPUs (AMD EPYC)."]}